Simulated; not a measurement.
{"formula": "Mg2TiO4", "space_group": "P4_122", "property": "point defect", "of": {"defect": "interstitial Mg"}, "method": {"name": "HSE06 supercell at one k-point, with the atoms held where r²SCAN left them after a search in PBEsol, and corrected for its size", "program": "VASP 6.6.1, with our DFT code for the band gap and the permittivities, and pydefect 0.10.1 for the correction", "known_error": "This sort of defect wasn't checked systematically, but donors' levels deeper than 0.1 eV were 0.3 eV from measured ones on average, and anion vacancies' 0.5 eV."}, "notes": ["Charges from +2 to 0 were calculated, in a supercell of 112 atoms whose images lie 11.9 Å apart. There, at one mean-value k-point, away from Γ, VASP relaxed seven defect structures with PBEsol, and then, with r²SCAN, the best at each charge that the defect held. A relaxation stops, often at its first step in the second functional, once it is predicted to gain under 4 meV more in the first or 8 meV in the second, and that gain is counted. One that runs out of steps may have up to 50 meV left. The size correction (after Kumagai and Oba) uses a static permittivity of 13.0 to 18.7 by axis.", "Only its likeliest places were calculated, so a lower one may have been missed. Only the nearest neighbours are listed, so longer bonds may be left out.", "In such a compound of Ti, HSE06's gap may be too wide as well as too narrow, and the levels' depths err with it.", "The remaining notes are on the crystal's structure and ground state.", "In a wide-gap oxide of Ti, V, Nb, Ta, Mo or W, the gap in r²SCAN is typically 0 to 15% below the measured edge of absorption, by our tests."], "caution": "Some of these results are doubtful; see the notes after them.", "structure": {"cell": {"a": 5.978, "c": 8.396}, "sites": [["Mg", "4a", 0, 0.2485, 0], ["Mg", "4c", 0.2521, 0.2521, 0.375], ["Ti", "4b", 0.5, 0.2365, 0], ["O", "8d", 0.0266, 0.2627, 0.7523], ["O", "8d", 0.2607, 0.4831, 0.9834]], "relaxed_in": "r²SCAN", "starting_structure": "a calculated one from the Materials Cloud three-dimensional crystals database, as copied in the data set Massive Atomic Diversity"}, "values": {"host_band_gap_eV": 5.23, "stable_charges": [2, 1, 0], "further_charges_may_be_stable": true, "transition_levels": [{"charges": "+2/+1", "above_valence_band_eV": 4.2, "below_conduction_band_eV": 1.03}, {"charges": "+1/0", "above_valence_band_eV": null, "below_conduction_band_eV": null}]}, "ground_state": {"method": "r²SCAN", "program": "our DFT code", "energy_above_hull_meV_per_atom": 5, "magnetic_order": "none"}, "notes_on_the_results": {"notes": ["VASP then ran HSE06 on two of the defect's structures and on the perfect cell, with the atoms held. Those are the states that were stable in r²SCAN or might become so, and the hybrid hasn't tested any other charge. The valence-band top is the perfect cell's highest level, moved by r²SCAN's step from its k-point to the true top, and the gap of 5.2 eV is HSE06's by our DFT code.", "As the Fermi level rises through the gap, the defect's charge goes from +2 to +1, then 0. (+2/+1) lies 4.20 eV above the valence-band top and 1.03 eV below the conduction-band bottom. (+1/0) isn't settled: at a charge of 0, a further electron may well be held like the one before it, but this method can't show by how much. It isn't known whether the defect can turn negative.", "Counting from the valence-band top, the study from r²SCAN's energies, in the same gap, has (+2/+1) at 4.00 eV; (+1/0) not settled. That study's energy at a charge of +1 isn't plain r²SCAN's, whose self-interaction tends to spread a carrier. The trapped electron's energy is taken from its orbital, as calculated in the same structure without that carrier.", "At a charge of +2, it has 5 O at 1.93 to 2.23 Å, and one Mg atom has moved 1.5 Å away from it. At a charge of +1, with one unpaired electron and 75% of the atoms' spin on one Ti, it has 5 O at 1.93 to 2.22 Å, and one Mg atom has moved 1.4 Å away from it.", "With self-interaction taken out, the study in r²SCAN traps an electron 1.24 eV from the conduction-band bottom, at a charge of +1. Methods can differ by half an eV or more on such a carrier, even on one structure."]}, "run_times": {"this_property": ["Our DFT code, r²SCAN single point (28 atoms, 36 k-points): 13 s on 4 vCPUs (AMD EPYC).", "Our DFT code, HSE06 single point (28 atoms, 32 k-points): 52 s on 16 vCPUs (AMD EPYC).", "Our DFT code, r²SCAN single point with band energies (28 atoms, 64 k-points, bands at 4 k-points): 22 s on 4 vCPUs (AMD EPYC).", "Our DFT code, r²SCAN DFPT Γ-point phonons, permittivity and Born charges with their ground state (28 atoms, 36 k-points, further k-points of its own for the field's response): 76 s on 16 vCPUs (AMD EPYC).", "pydefect, finite-size charge corrections, 16 runs: 2 to 4 s each on 4 vCPUs, summing to 45 s.", "Its runs, timed or not, include those on the perfect crystal, and the semilocal search for the defect's structures."]}}